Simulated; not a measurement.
{"formula": "CaPt5P2", "space_group": "Immm", "property": "relaxed structure and formation energy", "method": {"name": "r²SCAN", "program": "our DFT code", "known_error": "On compounds other than oxides and halides in our tests, it missed measured formation enthalpies by 0.06 eV per atom and volumes by 1.6% on average. Its competing phases and elements may have used any of our builds. Put on one zero, their energies agreed within 0.13 meV per atom in nine of ten, but about one magnetic run in fifty ended in another state."}, "notes": ["A learned potential took the relaxation's first steps, and DFT finished it. No distortion of lower symmetry was looked for, except any that an order of spins or orbitals brings, so the crystal may be unstable against one.", "The values with spin–orbit coupling rest on a further run, with no atom moved. All the others leave it out. In our tests on six compounds, our DFT code and VASP differed by 0.01 eV per atom on average in the coupling's effect on the formation energy.", "The hull is built from a list of measured and predicted phases of these elements, in the same method. Most of those were relaxed by a learned potential and then loosely by DFT, which in a few left the potential's cell as it was.", "In our tests the cohesive energies of 22 transition metals missed by 0.4 eV per atom on average, and a compound carries its elements' errors in proportion.", "The states at the Fermi level are averaged over about 0.1 eV.", "A label such as Pt1 counts that element's sites, in the structure's order.", "The formation energy is relative to fcc Ca, fcc Pt and black P (measured enthalpies usually start from red P or else from white P, which lies higher).", "Our list of phases has no other structure of this formula, so none was compared."], "structure": {"cell": {"a": 4.073, "b": 6.916, "c": 9.42}, "sites": [["Ca", "2a", 0, 0, 0], ["Pt", "2d", 0.5, 0, 0.5], ["Pt", "8l", 0, 0.2068, 0.3511], ["P", "4j", 0.5, 0, 0.2515]], "relaxed_in": "r²SCAN", "before_relaxation": {"source": "a calculated one from the Alexandria database", "space_group": "Immm", "cell": {"a": 4.08, "b": 6.988, "c": 9.492}, "sites": [["Ca", "2a", 0, 0, 0], ["Pt", "2d", 0.5, 0, 0.5], ["Pt", "8l", 0, 0.2063, 0.3511], ["P", "4j", 0.5, 0, 0.2512]]}}, "values": {"formation_energy_eV_per_atom": -0.705, "energy_above_hull_meV_per_atom": 94, "cohesive_energy_eV_per_atom": 5.36, "band_gap_eV": 0.0, "states_at_fermi_level_per_eV_per_atom": 0.55, "unenhanced_sommerfeld_coefficient_mJ_per_K2_per_mol_of_atoms": 1.3, "density_g_per_cm3": 13.49, "volume_Å3_per_atom": 16.58, "magnetic_order": "none", "formation_energy_with_spin_orbit_eV_per_atom": -0.673, "band_gap_with_spin_orbit_eV": 0.0, "states_at_fermi_level_with_spin_orbit_per_eV_per_atom": 0.46, "dimensions_of_bonding": 3, "is_polar": false, "nearest_neighbours_Å": {"Pt–P": 2.25, "Ca–P": 3.12}, "neighbours": {"Ca": "4 P at 3.12 Å [CaP₄ square, angles 81 to 99°]", "Pt1": "2 P at 2.34 Å (180° apart) and 8 Pt at 2.86 Å", "Pt2": "3 P (1 at 2.25 and 2 at 2.66 Å) and 6 Pt (1 at 2.81, 2 at 2.85 and 3 at 2.86 Å)", "P": "7 Pt (2 at 2.25, 1 at 2.34 and 4 at 2.66 Å) and 2 Ca at 3.12 Å"}, "shortest_distances_of_other_pairs_Å": {"Ca–Pt": 3.2}, "lowest_mixture_of_other_formulas": [{"formula": "CaPt6P2", "space_group": "Pa-3", "share_of_atoms": 0.675, "formation_energy_eV_per_atom": -0.737, "structure_is_by_analogy": true}, {"formula": "CaPt3P", "space_group": "P4/nmm", "share_of_atoms": 0.25, "formation_energy_eV_per_atom": -0.967, "structure_is_by_analogy": true}, {"formula": "PtP2", "space_group": "Pa-3", "share_of_atoms": 0.075, "formation_energy_eV_per_atom": -0.794, "structure_is_from": "the Materials Project"}], "energy_above_that_mixture_meV_per_atom": 94}, "notes_on_the_results": {"notes": ["Through its 4 P, Ca shares edges with 2 Ca and 4 Pt, and corners with 20 Pt. Through its 2 P, Pt1 shares corners with 4 Ca and 12 Pt (Pt–P–Pt 69 to 115°). Through its 3 P, Pt2 shares edges with 1 Ca and 3 Pt, and corners with 4 Ca and 12 Pt (Pt–P–Pt 69 to 139°).", "No lower state came from starting with parallel or opposed spins."]}, "run_times": {"relaxation_and_ground_state": ["The learned potential PET-MAD, first guess at the structure, which DFT may not use (8 atoms): 14 s on 4 vCPUs (AMD EPYC).", "Our DFT code, r²SCAN single point, 9 runs (8 atoms): from 11 s (288 k-points, light settings) to 40 s (288 k-points, spin-polarised, light settings) on 4 vCPUs (Intel Xeon), summing to 3.1 min.", "Our DFT code, r²SCAN single point, 2 runs (spin-polarised, light settings): 6 s (16 atoms, 144 k-points) and 10 s (8 atoms, 288 k-points) on 16 vCPUs.", "Our DFT code, r²SCAN relaxation (8 atoms, 288 k-points, 6 steps): 10 s on 16 vCPUs (AMD EPYC).", "Our DFT code, r²SCAN single point with band energies (8 atoms, 360 k-points, bands at 244 k-points): 22 s on 16 vCPUs (Intel Xeon).", "Our DFT code, r²SCAN single point with density of states (8 atoms, 135 k-points, 1,080-point k-mesh for the density of states): 38 s on 4 vCPUs (Intel Xeon).", "Our DFT code, r²SCAN+SOC single point with density of states (8 atoms, 135 k-points, 1,080-point k-mesh for the density of states): 28 s on 16 vCPUs (Intel Xeon).", "Together these used 36 vCPU-minutes."]}}